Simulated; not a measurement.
{"formula": "ZrNbGa", "space_group": "I4/mmm", "property": "relaxed structure and formation energy", "method": {"name": "r²SCAN", "program": "dft", "known_error": "On alloys and other crystals with few anions or none in our tests, it missed measured formation enthalpies by 0.05 eV per atom and volumes by 1.5% on average. Its competing phases and elements may have used any of our builds. Put on one zero, their energies agreed within 0.13 meV per atom in nine of ten, but about one magnetic run in fifty ended in another state."}, "notes": ["A learned potential took the relaxation's first steps, and DFT finished it. No distortion of lower symmetry was looked for, except any that an order of spins or orbitals brings, so the crystal may be unstable against one.", "The hull is built from a list of measured and predicted phases of these elements, in the same method. Most of those were relaxed by a learned potential and then loosely by DFT, which in a few left the potential's cell as it was.", "In our tests the cohesive energies of 22 transition metals missed by 0.4 eV per atom on average, and a compound carries its elements' errors in proportion.", "The states at the Fermi level are averaged over about 0.1 eV.", "The formation energy is relative to ω-Zr (lower in r²SCAN than its usual form), bcc Nb and α-Ga.", "Our list of phases has no other structure of this formula, so none was compared."], "structure": {"cell": {"a": 3.856, "c": 15.236}, "sites": [["Zr", "4e", 0, 0, 0.1782], ["Nb", "4c", 0, 0.5, 0], ["Ga", "4e", 0, 0, 0.3656]], "relaxed_in": "r²SCAN", "before_relaxation": {"source": "a calculated one from the Alexandria database", "space_group": "I4/mmm", "cell": {"a": 3.88, "c": 15.275}, "sites": [["Zr", "4e", 0, 0, 0.1784], ["Nb", "4c", 0, 0.5, 0], ["Ga", "4e", 0, 0, 0.3652]]}}, "values": {"formation_energy_eV_per_atom": -0.512, "energy_above_hull_meV_per_atom": 0, "cohesive_energy_eV_per_atom": 5.5, "band_gap_eV": 0.0, "states_at_fermi_level_per_eV_per_atom": 0.86, "unenhanced_sommerfeld_coefficient_mJ_per_K2_per_mol_of_atoms": 2.02, "density_g_per_cm3": 7.44, "volume_Å3_per_atom": 18.88, "magnetic_order": "none", "dimensions_of_bonding": 3, "is_polar": false, "nearest_neighbours_Å": {"Nb–Nb": 2.73, "Zr–Ga": 2.81}, "neighbours": {"Zr": "5 Ga (4 at 2.81 and 1 at 2.85 Å), 4 Nb at 3.33 Å and 4 Zr at 3.50 Å", "Nb": "4 Nb at 2.73 Å, 4 Ga at 2.81 Å and 4 Zr at 3.33 Å [distorted cuboctahedron]", "Ga": "5 Zr (4 at 2.81 and 1 at 2.85 Å) and 4 Nb at 2.81 Å"}, "shortest_distances_of_other_pairs_Å": {"Ga–Ga": 3.86}, "lowest_mixture_of_other_formulas": [{"formula": "Zr3Nb2Ga3", "space_group": "P6_3/mcm", "share_of_atoms": 0.889, "formation_energy_eV_per_atom": -0.574, "structure_is_by_analogy": true}, {"formula": "Nb", "share_of_atoms": 0.111}], "energy_above_that_mixture_meV_per_atom": -2}, "notes_on_the_results": {"notes": ["The relaxed crystal is itself among the listed phases, one from Alexandria.", "No lower state came from starting with parallel or opposed spins."]}, "run_times": {"relaxation_and_ground_state": ["The learned potential PET-MAD, first guess at the structure, which DFT may not use (6 atoms): 9 s on 4 vCPUs (AMD EPYC).", "r²SCAN single point, 17 runs: from 3 s (6 atoms, 400 k-points, light settings) to 22 s (12 atoms, 200 k-points, spin-polarised, light settings) on 4 vCPUs, summing to 2.7 min.", "r²SCAN single point (12 atoms, 288 k-points, spin-polarised, light settings): 11 s on 16 vCPUs (AMD EPYC).", "r²SCAN relaxation (6 atoms, 400 k-points, 6 steps): 8 s on 4 vCPUs (AMD EPYC 9R45).", "r²SCAN single point with band energies (6 atoms, 400 k-points, bands at 172 k-points): 26 s on 4 vCPUs (Intel Xeon Platinum 8259CL).", "Together these used 17 vCPU-minutes."]}}